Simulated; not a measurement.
{"formula": "Ta5GeSi2", "space_group": "I4/mcm", "property": "plasma frequency and Fermi velocity", "method": {"name": "r²SCAN", "program": "The DFT code and BoltzTraP2 26.3.1", "known_error": "In our tests on 28 metals, its plasma frequencies missed the measured ones by 13% in the median and were mostly too high, most of all in the magnets Fe and FeSn, at 1.7 and 2.6 times the measured."}, "notes": ["BoltzTraP2 interpolated the bands from 1352 irreducible k-points. The sums over the Fermi surface are at 300 K, without spin–orbit coupling. The plasma frequency is Drude's, unscreened. All electrons are taken to have one mean free path λ, which isn't calculated. Correlations that make electrons heavier are left out."], "values": {"plasma_frequency_eV": 3.99, "rms_fermi_velocity_1e5_m_per_s": 5.21, "resistivity_times_mean_free_path_1e-16_ohm_m2": 16.9, "lowest_plasma_frequency_eV": 3.92, "highest_plasma_frequency_eV": 4.12, "resistivity_times_mean_free_path_along_best_axis_1e-16_ohm_m2": 16.0, "resistivity_times_mean_free_path_along_worst_axis_1e-16_ohm_m2": 17.4}, "structure": {"cell": {"a": 6.562, "c": 11.891}, "sites": [["Ta", "4c", 0, 0, 0], ["Ta", "16l", 0.1637, 0.6637, 0.1487], ["Ge", "4a", 0, 0, 0.25], ["Si", "8h", 0.3697, 0.8697, 0]], "relaxed_in": "r²SCAN", "starting_structure": "a calculated one, made by putting other elements into a structure from the Materials Project or the Crystallography Open Database and relaxing it with the learned potential PET-OMat"}, "ground_state": {"method": "r²SCAN", "program": "dft", "energy_above_hull_meV_per_atom": 0, "magnetic_order": "none"}, "notes_on_the_results": {"notes": ["The plasma frequency is 3.92 eV in the ab plane and 4.12 along c, with a root mean square of 3.99. On their own k-mesh, these sums have 0.36 states per eV and atom at the Fermi level.", "The resistivity times λ is 17.4 × 10⁻¹⁶ Ω m² in the ab plane and 16.0 along c, with a harmonic mean of 16.9."]}, "run_times": {"this_property": ["r²SCAN single point with band energies, 10 runs (16 atoms, 200 k-points): from 10 s (bands at 38 k-points) to 48 s (bands at 676 k-points) on 16 vCPUs (AMD EPYC), summing to 4.4 min.", "BoltzTraP2, band interpolation and Boltzmann transport, 5 runs (16 atoms, 8 bands): from 4 s (38 irreducible k-points) to 18 s (1,352 irreducible k-points) on 4 vCPUs (AMD EPYC), summing to 44 s.", "Together these used 73 vCPU-minutes."]}}